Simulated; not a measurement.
{"formula": "Cu2MoO4", "space_group": "Fd-3m", "property": "spin–orbit splittings at the band edges", "method": {"name": "r²SCAN with spin–orbit coupling", "program": "dft", "known_error": "In our tests on 11 semiconductors with no atom heavier than tellurium, r²SCAN's split-off energies were typically 5% under the measured ones (in Carrier and Wei, arXiv:cond-mat/0403409), while its gaps are usually too narrow, and its spin splittings have had only one test against measurement (Sakano et al., arXiv:1205.3005)."}, "notes": ["The bands, and so the gap, were made self-consistent with spin–orbit coupling, with no atom moved.", "The crystal has an inversion, which with time reversal keeps every level twofold, so no band's spins are split.", "The remaining notes are on the crystal's structure and ground state.", "r²SCAN binds monovalent Cu in oxides too weakly against divalent Cu and the metal, by about 0.1 eV for each Cu atom in our test against measurement. So it makes Cu₂O unstable against CuO and Cu, though the real one is stable.", "r²SCAN puts Cu's and Ag's filled d levels too high, so such a compound's gap is typically 0.8 to 1.5 eV too narrow, and can close."], "structure": {"origin_choice": 2, "cell": {"a": 8.577}, "sites": [["Cu", "16c", 0, 0, 0], ["Mo", "8b", 0.375, 0.375, 0.375], ["O", "32e", 0.2531, 0.2531, 0.2531]], "relaxed_in": "r²SCAN", "starting_structure": "a calculated one from the Open Quantum Materials Database"}, "values": {"r²SCAN_gap_without_the_coupling_eV": 1.03, "r²SCAN_gap_with_the_coupling_eV": 1.0, "valence_top_at": "Γ", "conduction_bottom_at": "Γ", "valence_split_off_energy_eV": 0.046, "valence_spin_splitting_meV": 0, "valence_spin_splitting_coefficient_α_eV_Å": 0, "conduction_spin_splitting_meV": 0, "conduction_spin_splitting_coefficient_α_eV_Å": 0}, "ground_state": {"method": "r²SCAN", "program": "dft", "energy_above_hull_meV_per_atom": 104, "magnetic_order": "none"}, "notes_on_the_results": {"notes": ["Without the coupling, the valence edge at Γ is a threefold level. With it, the edge there is twofold, counting spins, and a fourfold level lies 46 meV lower, which is the split-off energy. The coupling has the reverse of its sign in p orbitals, so papers often give this energy a minus sign.", "Without the coupling, the conduction edge isn't a threefold level that lies clear of the other bands, so it gets no split-off energy."]}, "run_times": {"this_property": ["r²SCAN+SOC single point with band energies (14 atoms, 4×4×4 k-mesh, with a search for the band edges over many further k-points): 6 s on 16 vCPUs (AMD EPYC)."]}}